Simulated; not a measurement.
{"formula": "SrCoF4", "space_group": "I4/mcm", "property": "band gap and magnetic moments under pressure", "method": {"name": "r²SCAN+U (U = 2.3 eV on Co), from cells of slightly less and more volume with the shape and atoms relaxed, at 0 K", "program": "dft", "known_error": "In our tests of r²SCAN on nine mostly stiff crystals without moments, the gap's dE/d ln V was on average 1.0 eV from the measured one and its dE/dP 7 meV per GPa, though a soft crystal's error per GPa can be many times that, and those tests say nothing of a magnet's slopes."}, "notes": ["The remaining notes are on the crystal's structure and ground state.", "In our tests on five chlorides and bromides, the gap in r²SCAN with a U was up to 1.5 eV too narrow. We have tested no fluoride, whose gap may be several eV too narrow.", "r²SCAN+U can choose the wrong magnetic order, or give one to a crystal that really has none."], "caution": "Some of these results are doubtful; see the notes after them.", "values": {"gap_slope_with_pressure_meV_per_GPa": 18.8, "gap_slope_with_log_volume_eV": -1.21, "least_direct_gap_slope_with_log_volume_eV": -1.18, "log_moment_slope_with_log_volume": 0.06, "hydrostatic_bulk_modulus_GPa": 64.4}, "structure": {"cell": {"a": 5.596, "c": 10.892}, "sites": [["Sr", "4a", 0, 0, 0.25], ["Co", "4d", 0, 0.5, 0], ["F", "16l", 0.185, 0.685, 0.1217]], "relaxed_in": "r²SCAN+U (U = 2.3 eV on Co)", "starting_structure": "a calculated one from the Alexandria database"}, "ground_state": {"method": "r²SCAN+U", "program": "dft", "energy_above_hull_meV_per_atom": 69, "band_gap_eV": 3.96, "magnetic_order": "antiferromagnetic"}, "notes_on_the_results": {"notes": ["With 2% less and more volume (steps of 0.02 in ln V), and the shape and atoms relaxed, in the same magnetic order, the pressure changes by +1.33 and −1.24 GPa, which is a bulk modulus of 64.4 GPa. Each 1% of volume changes a by 0.42% and c by 0.16%.", "The r²SCAN+U gap changes by +27 meV when squeezed and by −22 meV when stretched, so dE/d ln V is −1.21 eV and dE/dP is 18.8 meV per GPa.", "The least direct gap changes by +26 meV when squeezed and by −21 meV when stretched, so its dE/d ln V is −1.18 eV and its dE/dP is 18.3 meV per GPa.", "The integral of the spin density's size, which is 0.50 μB per atom, changes by −0.13% when squeezed and by +0.13% when stretched, so d ln m/d ln V is 0.06.", "A small strain leads to a lower energy, so the structure may be unstable, and these results are for it with its symmetry kept.", "The remaining notes are on the crystal's structure and ground state.", "Another structure of this formula, one built by analogy with a form of BaCoF₄, in space group Cmc2_1, lies 40 meV per atom below the crystal."]}, "run_times": {"this_property": ["r²SCAN+U relaxation in a fixed cell, 5 runs (12 atoms, 245 k-points, spin-polarised): from 14 s (1 step) to 34 s (4 steps) on 16 vCPUs (Intel Xeon), summing to 2.0 min.", "r²SCAN+U single point with band energies, 3 runs (12 atoms, 245 k-points, spin-polarised): from 17 s (bands at 57 k-points) to 24 s (bands at 50 k-points) on 16 vCPUs (Intel Xeon), summing to 63 s.", "Together these used 49 vCPU-minutes."]}}